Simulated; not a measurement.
{"material": "amorphous Zn₅₉Si₂₁W₂₀ oxide", "nominal_atomic_percent": {"O": 61.69, "Si": 8.05, "W": 7.66, "Zn": 22.61}, "how_its_cells_were_made": "The learned potential PET-MAD-S 1.6 cooled 6 melts of about 101 atoms (starting temperature 2500 to 4100 K) at 56 to 89 K/ps, with its pressure corrected to DFT's, to 45% of their starting temperature, and then to 300 K in a few ps. VASP, in r²SCAN+rVV10 without spin, then relaxed each glass's atoms and volume at 0 K. Springs kept the hot anions from pairing. So fast a quench leaves more disorder than a real glass has, and the composition may really crystallise or unmix.", "cell": "Number 6 of 6. One cell's values scatter about the glass's.", "atoms_in_the_cell": {"O": 62, "Si": 9, "W": 7, "Zn": 23}, "structure": {"method": "A learned potential's quench, last relaxed in r²SCAN+rVV10 by our DFT code.", "cubic_cell_side_angstrom": 11.061, "positions_angstrom": {"O": [[2.39, 2.15, 6.07], [5.88, 7.14, 3.76], [0.54, 5.29, 3.15], [10.4, 6.79, 5.38], [10.36, 9.79, 2.24], [2.52, 4.17, 7.82], [1.24, 6.44, 9.62], [9.7, 1.82, 9.22], [10.96, 3.15, 1.95], [7.16, 1.21, 9.38], [6.28, 3.38, 4.41], [1.31, 8.07, 0.77], [10.12, 3.02, 4.56], [5.99, 9.75, 2.35], [7.02, 4.52, 10.04], [8.83, 8.55, 7.56], [4.54, 0.84, 10.52], [2.53, 1.54, 9.01], [6.31, 7.32, 8.86], [3.9, 1.74, 4.01], [8.49, 8.01, 2.55], [4.32, 7.08, 10.66], [7.52, 9.44, 4.77], [4.91, 2.93, 7.47], [6.88, 5.3, 7.11], [5.83, 5.39, 1.33], [6.01, 2.65, 1.14], [8.61, 0.26, 7.37], [2.23, 9.89, 3.9], [3.92, 4.23, 2.52], [4.54, 5.53, 8.3], [10.91, 0.68, 0.57], [3.02, 8.13, 7.76], [4.94, 10.87, 7.43], [0.61, 3.45, 10.27], [2.17, 9.88, 9.58], [8.11, 2.84, 7.36], [2.33, 10.56, 6.66], [0.64, 7.81, 3.27], [2.58, 10.21, 1.38], [3.95, 4.54, 5.25], [9.5, 1.13, 2.8], [0.99, 1.36, 3.4], [4.67, 9.55, 4.88], [0.1, 10.81, 8.09], [9.81, 5.19, 7.88], [10.22, 9.98, 5.41], [2.61, 2.12, 0.66], [4.01, 3.48, 9.91], [8.48, 2.9, 0.53], [8.34, 10.9, 0.82], [6.89, 7.67, 0.35], [2.15, 5.55, 0.84], [3.5, 7.72, 2.52], [2.45, 6.95, 4.98], [0.25, 8.46, 7.5], [8.19, 4.98, 1.98], [0.3, 3.01, 7.38], [5.35, 9.42, 10.17], [5.26, 7.32, 6.45], [10.58, 6.24, 0.63], [1.17, 4.68, 5.66]], "Si": [[9.79, 0.09, 1.58], [3.41, 1.98, 10.32], [5.73, 7.84, 10.31], [4.05, 3.95, 8.36], [5.81, 6.38, 7.64], [1.66, 3.46, 6.62], [10.65, 2.21, 3.3], [8.38, 1.56, 8.39], [1.07, 6.57, 0.19]], "W": [[7.02, 4.08, 0.74], [4.52, 3.4, 3.96], [2.1, 8.79, 2.52], [9.83, 9.97, 7.12], [1.77, 9.45, 7.92], [0.85, 6.22, 4.6], [6.03, 8.97, 3.94]], "Zn": [[6.44, 3.47, 6.36], [3.11, 6.76, 9.18], [2.29, 0.67, 4.68], [9.91, 6.95, 7.26], [3.99, 5.96, 1.3], [7.2, 1.31, 0.29], [9.3, 9.23, 3.88], [4.31, 6.48, 4.93], [7.53, 9.23, 1.19], [10.23, 2.48, 0.01], [4.66, 9.14, 6.83], [8.11, 4.66, 8.54], [7.14, 6.63, 2.21], [1.6, 3.73, 0.92], [10.27, 7.84, 1.73], [10.06, 4.85, 1.98], [9.79, 3.42, 6.35], [3.63, 1.19, 7.3], [0.59, 1.71, 8.89], [5.69, 0.01, 9.11], [1.57, 0.79, 1.59], [3.68, 10.13, 10.88], [0.29, 4.74, 8.97]]}}, "density": {"method": "The volume that VASP's r²SCAN+rVV10 gave after the learned potential's quench.", "known_error": "It was 4% from the measured density (root mean square) in 45 oxide glasses and dense films.", "g_per_cm3": 4.95}, "thermal_conductivity": {"method": "Calculated by the harmonic theory of Allen and Feldman, in r²SCAN+rVV10 without spin, by our plane-wave PAW DFT code. That relaxed the cell's atoms again at its volume, to 0.003 eV/Å, and found its force constants by perturbation theory, at 500 eV and Γ. They were interpolated to 4×4×4 wavevectors, with the long-ranged forces of the Born charges. A mode's diffusivity sums its couplings to the others by the heat flux, and we gave that sum's delta function a Gaussian's standard deviation of 1.1 meV, which is four spacings of the lower half of the modes. The modes have Bose–Einstein statistics, and the structure is frozen at every temperature. Anharmonicity, the long free paths of sound waves, any electrons' heat and a film's interfaces are left out.", "known_error": "It usually reads low, and it failed its check on films. For about 55 bulk oxide glasses at room temperature, it gave a median 0.8 of the measured value, and 0.65 to 1.1 for eight in ten. About a quarter of those were measured as diffusivities, which we multiplied by our own heat capacities. For 19 oxide and nitride films the median was 0.8 too, but that range was 0.5 to 1.6, and it predicted the changes between one laboratory's films no better than assuming none. In–Zn and In–Ga–Zn oxides read 0.45 to 0.75, and no oxide of Hf or Zr could be checked. Other temperatures are nearly unchecked, and the cold values can be much lower still, as Si₃N₄'s was at 100 K.", "at_300_k_w_per_m_k": 0.538, "along_x_y_and_z_at_300_k_w_per_m_k": [0.496, 0.614, 0.503], "by_temperature_w_per_m_k": {"100 K": 0.33, "150 K": 0.418, "200 K": 0.473, "250 K": 0.51, "300 K": 0.538, "400 K": 0.574, "500 K": 0.596, "600 K": 0.61}}, "dielectric_response": {"method": "Perturbation theory in r²SCAN+rVV10 by our DFT code, on a shifted 2×2×2 mesh, with the ions' part from the harmonic modes at Γ. One soft mode can dominate that part in a cell.", "known_error": "These weren't themselves checked against measurements. In 356 oxide cells both constants were a median 2% above those of a method in VASP, whose static constant erred by about 25% against measured oxides. That one was 1.6 to 1.8 times too high for five of nine films with much La or Zr, and only 0.4 to 0.6 of the four highest measured constants, those of Nb₂O₅, SrTa₂O₆, LaLuO₃ and a bismuth borate.", "electronic_dielectric_constant": 3.25, "static_dielectric_constant": 8.69, "mean_born_charges_e": {"O": -1.8, "Si": 3.25, "W": 4.61, "Zn": 2.19}}, "run_times": ["r²SCAN+rVV10 relaxation, perturbation theory with a field and Allen–Feldman sums in our DFT code (101 atoms): 563 s on 16 vCPUs (AMD EPYC)."]}